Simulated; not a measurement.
{"formula": "Pd3Ag8", "space_group": "C2/m", "property": "optical response and colour of a metal", "method": {"name": "r²SCAN", "program": "dft", "known_error": "In our tests on 21 metals, its reflectance near 633 nm missed the measured one by 4 percentage points in the median, but by 19 to 28 in copper, TiN and AuAl₂, and in an earlier test by 38 in VN."}, "notes": ["The spectrum is that of independent particles, without local fields or spin–orbit coupling. The free electrons' damping isn't calculated, but taken as 0.1 eV. The transitions between bands are smeared by 0.1 eV, and their lifetimes, which would smooth peaks and dips, are left out.", "A reflectance is a flat surface's at normal incidence, and the colour is that of its mirror reflection in daylight. They and ε are means over polarisations. The film is free-standing and has that mean ε, and the sunlight is AM1.5G. The sphere is far smaller than the wavelength, and a value for a range is a mean over photon energy.", "r²SCAN puts the filled d bands of Ag too high, so any transitions from them begin too low, in a true metal by some tenths of an eV.", "The lowest plasmon is taken as the first energy at which ε₁ rises through zero with an ε₂ under 2, or under 5 if that zero is sharp."], "structure": {"cell": {"a": 9.022, "b": 4.05, "c": 10.316, "beta": 105.3}, "sites": [["Pd", "2a", 0, 0, 0], ["Pd", "4i", 0.0911, 0, 0.6352], ["Ag", "4i", 0.1808, 0, 0.2732], ["Ag", "4i", 0.273, 0, 0.9087], ["Ag", "4i", 0.3649, 0, 0.5446], ["Ag", "4i", 0.4537, 0, 0.1823]], "relaxed_in": "r²SCAN", "starting_structure": "a calculated one from the Alexandria database"}, "values": {"unscreened_plasma_energy_of_free_electrons_eV": 6.54, "least_unscreened_plasma_energy_over_polarisations_eV": 6.1, "polarisation_of_plasmon_and_onset": "in the direction in which the crystal conducts best", "lowest_plasmon_eV": null, "interband_onset_eV": null, "reflectance_percent": {"450 nm": 51, "550 nm": 57, "633 nm": 61, "650 nm": 62}, "permittivity_at_633_nm": {"ε1": -7.3, "ε2": 11}, "interband_ε2": {"0.5 eV": 60, "0.75 eV": 32, "1 eV": 9.7, "1.25 eV": 6.7, "1.5 eV": 8.3, "2 eV": 10, "3 eV": 7.8, "5 eV": 3.9}, "plasmonic_quality_−ε1/ε2_at_633_nm": 0.67, "colour_CIELAB": {"L*": 80, "a*": 1, "b*": 6, "C*": 6}, "sunlight_absorbed_by_an_opaque_piece_percent": 29, "daylight_through_a_10_nm_film_percent": 38, "width_of_hyperbolic_range_eV": 0.0, "absorption_of_a_small_sphere_in_water_um2_per_um3": {"400 to 700 nm": 28, "700 to 1350 nm": 5.2}, "mean_interband_ε2_from_800_to_2500_nm": 20}, "ground_state": {"method": "r²SCAN", "program": "dft", "energy_above_hull_meV_per_atom": 0, "magnetic_order": "none"}, "notes_on_the_results": {"notes": ["The free electrons' plasma energy is 6.54 eV (7.2 nearly perpendicular to the bc plane, 6.3 at 3° from c and 6.1 along b). The plasmon is given for light polarised in the direction in which the crystal conducts best. That polarisation's ε₁ first rises through zero at 6.48 eV, but with an ε₂ of 2.5 that is too damped to count as a plasmon. With such a loss a zero counts only if its width is under a fifth of its energy, and this one's width is 3.54 eV. That polarisation has no plasmon up to 24 eV.", "Up to 8 eV, the mean ε₂ of the transitions between bands has a local peak of 11 at 1.9 eV. For light polarised in the direction in which the crystal conducts best, the ε₂ of the transitions between bands is already over 1 at 0.3 eV, the lowest energy that is looked at, so no onset is given.", "At 633 nm, depending on the polarisation, the reflectance runs from 59 to 64%, a contrast of 4 points by the unrounded values.", "The absorption of a small sphere of it in water has no strong, clear peak between 0.5 and 5 eV, but rises to 103 μm² per μm³ by 5 eV. The sphere's plasmon needs ε₁ near −3.5 and a small ε₂."]}, "run_times": {"this_property": ["r²SCAN single point with independent-particle optics (11 atoms, 405 k-points, 175 bands, k·p interpolation between the k-points): 88 s on 16 vCPUs (AMD EPYC)."]}}